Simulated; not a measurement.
{"formula": "Ti2CrIr", "space_group": "P4/mmm", "property": "optical response and colour of a metal", "method": {"name": "r²SCAN", "program": "dft", "known_error": "In our tests on 21 metals, its reflectance near 633 nm missed the measured one by 4 percentage points in the median, but by 19 to 28 in copper, TiN and AuAl₂, and in an earlier test by 38 in VN."}, "notes": ["The spectrum is that of independent particles, without local fields or spin–orbit coupling. The free electrons' damping isn't calculated, but taken as 0.1 eV. The transitions between bands are smeared by 0.1 eV, and their lifetimes, which would smooth peaks and dips, are left out.", "A reflectance is a flat surface's at normal incidence, and the colour is that of its mirror reflection in daylight. They and ε are means over polarisations. The film is free-standing and has that mean ε, and the sunlight is AM1.5G. The sphere is far smaller than the wavelength, and a value for a range is a mean over photon energy.", "These are the figures of the magnetic order that is given, and can change much with that order. The plasma energy and colour can be far off if the moments are false.", "The lowest plasmon is taken as the first energy at which ε₁ rises through zero with an ε₂ under 2, or under 5 if that zero is sharp. The strongest peak of energy loss can lie far higher. Over 8 eV ε₁ often grazes zero, so the plasmon can be many eV wide, and another zero could have counted. Its energy hasn't been tested against measurement.", "The remaining notes are on the crystal's structure and ground state.", "r²SCAN puts the magnetic metals Cr, Fe and Co too low in energy beside many of their compounds, so one that has been made can seem unstable, most of all where that element is among its competing phases.", "r²SCAN can give a metal moments that are too large, or that the real one lacks, and can choose the wrong order."], "caution": "The crystal's structure or ground state is in some doubt; see the notes after the results.", "values": {"unscreened_plasma_energy_of_free_electrons_eV": 3.99, "least_unscreened_plasma_energy_over_polarisations_eV": 3.52, "polarisation_of_plasmon_and_onset": "across c", "lowest_plasmon_eV": 14.28, "interband_onset_eV": null, "reflectance_percent": {"450 nm": 54, "550 nm": 53, "633 nm": 55, "650 nm": 55}, "permittivity_at_633_nm": {"ε1": 9.6, "ε2": 27}, "interband_ε2": {"0.5 eV": 44, "0.75 eV": 34, "1 eV": 31, "1.25 eV": 26, "1.5 eV": 24, "2 eV": 26, "3 eV": 25, "5 eV": 12}, "colour_CIELAB": {"L*": 78, "a*": 1, "b*": -1, "C*": 1}, "sunlight_absorbed_by_an_opaque_piece_percent": 44, "daylight_through_a_10_nm_film_percent": 17, "width_of_hyperbolic_range_eV": 0.0, "absorption_of_a_small_sphere_in_water_um2_per_um3": {"400 to 700 nm": 8.6, "700 to 1350 nm": 3.9}, "mean_interband_ε2_from_800_to_2500_nm": 31}, "structure": {"cell": {"a": 3.044, "c": 6.216}, "sites": [["Ti", "2g", 0, 0, 0.2422], ["Cr", "1c", 0.5, 0.5, 0], ["Ir", "1d", 0.5, 0.5, 0.5]], "relaxed_in": "r²SCAN", "starting_structure": "a calculated one from the Open Quantum Materials Database"}, "ground_state": {"method": "r²SCAN", "program": "dft", "energy_above_hull_meV_per_atom": 33, "magnetic_order": "ferromagnetic", "kind_of_order_is_decided_in_this_method": false}, "notes_on_the_results": {"notes": ["The free electrons' plasma energy is 3.99 eV (4.2 across c and 3.5 along c). The plasmon is given for light polarised across c, where the crystal conducts best. That polarisation's ε₁ first rises through zero at 0.80 eV, but with an ε₂ of 40 that is too damped to count as a plasmon. The lowest zero that is sharp, or has little loss, is the plasmon at 14.28 eV.", "For light polarised across c, the ε₂ of the transitions between bands is already over 1 at 0.3 eV, the lowest energy that is looked at, so no onset is given. A clear window, in which it stays under 1 just above the plasmon, is looked for only where the plasmon lies under 5 eV.", "The absorption of a small sphere of it in water has no strong, clear peak between 0.5 and 5 eV, but rises to 39 μm² per μm³ by 5 eV. The sphere's plasmon needs ε₁ near −3.5 and a small ε₂.", "From 3.20 eV to 3.53 eV, ε₁ is negative for one polarisation and positive for another, and that is the widest of several such stretches. But to count as hyperbolic it has to be larger in size than ε₂ in both, and no such range is 0.05 eV wide. Within that stretch it comes nearest at 3.44 eV, where ε is 1.6 + 26i across c and −1.4 + 23i along c.", "The remaining notes are on the crystal's structure and ground state.", "Another structure of this formula, one from the Materials Project in space group Fm-3m, lies 26 meV per atom below the crystal.", "The magnetic order is undecided, since the lowest states are too close to rank with confidence."]}, "run_times": {"this_property": ["r²SCAN single point with independent-particle optics (4 atoms, 3,872 k-points, 968-point k-mesh for the optics, 68 bands, k·p interpolation between the k-points, spin-polarised): 2.1 min on 4 vCPUs (Intel Xeon)."]}}